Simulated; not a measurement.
{"formula": "MnSeO3", "space_group": "P2_1/c", "property": "effective masses", "method": {"name": "r²SCAN+U without spin–orbit coupling or phonons, as the bare bands' conductivity masses, averaged over each edge's carriers at 300 K", "program": "The DFT code and BoltzTraP2 26.3.1"}, "notes": ["A carrier's mass is the harmonic mean over directions.", "The distance to the next band is the least at one k-point, among the states within 0.1 eV of the edge.", "The moments are held in their order, which a real crystal may have lost at 300 K. Another order, even of nearly the same energy, can halve or double a heavy mass.", "These masses can depend strongly on the U, and with the same U two codes differed by a quarter in one of our tests. Real carriers in such a crystal may hop as small polarons, which are left out.", "Coordinates of k are in the reciprocal axes of the conventional cell.", "The remaining notes are on the crystal's structure and ground state.", "In our tests on oxides of divalent Mn or Ni, the gap in r²SCAN with a U was mostly too narrow, by up to 1.8 eV.", "r²SCAN+U can choose the wrong magnetic order, or give one to a crystal that really has none."], "caution": "Some of these results are doubtful; see the notes after them.", "structure": {"cell": {"a": 8.057, "b": 8.353, "c": 10.51, "beta": 125.01}, "sites": [["Mn", "4e", 0.0253, 0.204, 0.0147], ["Mn", "4e", 0.3034, 0.1196, 0.8761], ["Se", "4e", 0.1383, 0.5031, 0.8314], ["Se", "4e", 0.4331, 0.6302, 0.21], ["O", "4e", 0.0287, 0.5119, 0.369], ["O", "4e", 0.0304, 0.0889, 0.641], ["O", "4e", 0.144, 0.1855, 0.3959], ["O", "4e", 0.2887, 0.705, 0.6555], ["O", "4e", 0.3381, 0.2096, 0.2337], ["O", "4e", 0.4719, 0.5849, 0.3845]], "relaxed_in": "r²SCAN+U (U = 1.7 eV on Mn)", "starting_structure": "a measured one from the Crystallography Open Database"}, "values": {"electron_mass_mₑ": 3.8, "electron_masses_by_direction_mₑ": {"at 3° from a": 3.2, "along b": 4.0, "at 3° from the normal to the ab plane": 4.5}, "electron_density_of_states_mass_mₑ": 5.4, "effective_density_of_conduction_states_at_300_K_per_cm3": 3.1e+20, "conduction_bottom_at": "near k = (0.05, 0.35, 0.2)", "distance_to_the_next_conduction_band_of_its_spin_eV": 0.0, "hole_mass_mₑ": 6.9, "hole_masses_by_direction_mₑ": {"at 9° from [101]": 4.3, "along b": 9.3, "at 9° from [10−1]": 10}, "hole_density_of_states_mass_mₑ": 8.2, "effective_density_of_valence_states_at_300_K_per_cm3": 5.9e+20, "valence_top_at": "zone-boundary point k = (0.5, 0, −0.5)", "distance_to_the_next_valence_band_of_its_spin_eV": 0.19}, "ground_state": {"method": "r²SCAN+U", "program": "dft", "energy_above_hull_meV_per_atom": 0, "magnetic_order": "antiferromagnetic"}, "notes_on_the_results": {"on_the_method": {"known_error": "We have no test on magnets or on bands as narrow as its electrons' and holes', whose masses depend strongly on the functional and the U, and whose real carriers often hop as small polarons."}}, "run_times": {"this_property": ["r²SCAN+U single point with band energies, 9 runs (40 atoms, 72 k-points, spin-polarised): from 47 s (bands at 2 k-points) to 4.0 min (bands at 295 k-points) on 16 vCPUs (AMD EPYC), summing to 24 min.", "BoltzTraP2, band interpolation and Boltzmann transport (40 atoms, 18 bands, 647 irreducible k-points): 34 s on 4 vCPUs (AMD EPYC).", "Together these used 6.5 vCPU-hours."]}}